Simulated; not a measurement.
{"fragment": "CH4", "formula": "CH4", "covered_by": "CH3*, 14 in the cell, or 10.2 a nm²", "face": "γ-TiAl(110)", "about": "Part of a network of reactions for the thermal atomic layer deposition of TiAl on itself. The slab was cut from the crystal at rev-vdW-DF2's lattice (a = 2.808, c = 4.064 Å), and is 8.4 Å thick, with its lowest 57% of atoms held and Al outermost. Its indices are those of the usual four-atom cell, whose a is √2 times that one. In rev-vdW-DF2 it had the lowest surface energy, by only 1 to 3%, of 8 endings of 5 low-index faces that aren't polar, each in its smallest cell, at chemical potentials midway between those of the film's equilibria with its two neighbouring solids. In rev-vdW-DF2's tests of this slab with Cl, CO and an adatom, a finer k-mesh than the energies' moved an energy of adsorption by up to 0.02 eV (1.3%), a wider cell (where the site was the same) by 0.02 eV (1.4%), and more held layers by 0.09 eV (6.0%), where the percentages are of those energies' mean size. The film is taken to be this form of the crystal, though it may grow in another, or be amorphous. The clean slab has no moment in rev-vdW-DF2, but r²SCAN+rVV10 has a magnetic state that is 5 meV an atom lower, which isn't used.", "method": "Plane-wave PAW DFT in our DFT code. rev-vdW-DF2 made the structures and vibrations, from starts that learned potentials proposed, and r²SCAN+rVV10, optB88-vdW and RPBE are single points on those structures. optB88-vdW is close kin to rev-vdW-DF2, so their agreement shows little. RPBE has no dispersion, so it binds large fragments too weakly, to the slab and to each other. A star marks what is adsorbed. Energies are electronic, with no zero-point energy unless they say so. PET-MAD ran with D3 dispersion. The slab is Al48Ti36, with its lowest 48 atoms held, in a cell of 1.37 nm² by 27.5 Å, with a dipole correction. Its k-mesh is 2×2 shifted for structures and 3×3 for energies, which are extrapolated from a Gaussian smearing of 0.2 eV. Each energy had a search for lower electronic states. rev-vdW-DF2's also tested for a magnet, and the other methods have spin only where it found one. In a bond or a structure the slab's atoms are marked (s) and the layer's (l), and z is from the slab's highest atom under the layer alone. Atoms count as bonded within 1.22 times the sum of their covalent radii plus 0.1 Å, and hollows of different stacking aren't told apart. Wavenumbers are with the slab held still, so by the reduced mass the stretch of a bond to one of its atoms is too low, by up to about half where that atom is much the lighter. The layer is held still too, so the stretch of a heavy atom's bond to one of its light atoms can be several times too low. The layer's copies are spectators, and whatever the equation names is added to them. Every structure has that same count, which stay whole on the slab but are arranged anew, and its energy is taken against the layer alone, as its own search arranged it, which needn't be the lowest way. What is added can squeeze the spectators into the rest of a small cell, which can cost more than on a wide face at this coverage. Only a metal atom that is added, bare or in a complex, may bond to spectators, and not if one of its ligands is their like. Any other bond to one counts as another species, and so as another step. Whether such a layer would form, or last at a process's temperature, isn't tested here.", "the_layer_alone_in_rev-vdW-DF2": {"copies_by_their_bonds": {"C to 1 Al": 10, "C to 1 Al and 2 Ti; H to 1 Ti (×2)": 4}, "it_rebuilds_the_face": "It moves atoms of the slab by up to about 1.7 Å."}, "known_errors": ["Against 9 binding energies of H, O and small molecules on Ru, Rh and Ir, derived from measurements, the mean absolute error was 0.33 eV (29% of the mean size) in rev-vdW-DF2, 0.49 (43%) in r²SCAN+rVV10, 0.33 (29%) in optB88-vdW and 0.29 (25%) in RPBE. In rev-vdW-DF2, all of them were too strong. RPBE's error is mostly that of NH₃ and two alkanes, which it binds too weakly or not at all. In rev-vdW-DF2, 7 differences between them of over 0.2 eV (0.61 on average) were 25% off, and 100% had the right sign. So rev-vdW-DF2 missed our pass mark (0.2 eV and 25%, with differences under 50% off and 85% right in sign). Trends between faces are barely tested. No measured case had a halogen, a precursor or a large ligand, or was on Mo or a compound.", "That check is of clean faces. Among spectators only two values were checked, water's binding among O on Ru and CO's barrier to burning among O on Rh (with 0.44 of a layer, against the measured 0.5), and the mean absolute error was 0.18 eV (20% of the mean size) in rev-vdW-DF2, 0.33 (37%) in r²SCAN+rVV10, 0.18 (21%) in optB88-vdW and 0.27 (30%) in RPBE. These are too few for a pass.", "A lower arrangement may exist. A fragment that is no step's reactant has seldom had such a start.", "Of 161 random states and tops on covered faces, a search twice as long from another seed found one lower by over 0.1 eV for 29 (18%), by 1.12 eV at most, and only a higher one for 25. It found one for 1 of the 2 that had none.", "In 14 random cases with no spin in the narrower cells, VASP's r²SCAN+rVV10 gave the saddles' heights over their two ends within 0.008 eV of this program's on average (1.0% of their mean size), and 0.04 eV at worst."], "search": "The learned potential PET-MAD relaxed 124 starts, and then 64 changes to the lowest. Some were set aside, as one of the slab's atoms left its site (14 starts); two spectators came within bonding distance (13 starts). Another learned potential relaxed the lowest again. DFT relaxed 5 of the proposed structures. The given state is from one that was taken from the path of a step.", "reaction": "CH4(g) → CH4*", "its_energy_eV": {"covered": {"rev-vdW-DF2": -0.12, "r²SCAN+rVV10": -0.11, "optB88-vdW": -0.17, "RPBE": 0.05, "range": "0.22 eV, 196% of their mean size (0.06 eV without RPBE)", "signs": "differ, but only by RPBE's"}, "clean": {"rev-vdW-DF2": -0.11, "r²SCAN+rVV10": -0.11, "optB88-vdW": -0.14, "RPBE": 0.04}}, "rise_from_the_clean_face_eV": {"rev-vdW-DF2": -0.01, "r²SCAN+rVV10": 0.0, "optB88-vdW": -0.02, "RPBE": 0.01, "range": "0.03 eV, of values near zero (0.02 eV without RPBE)", "signs": "too near zero to tell"}, "in_rev-vdW-DF2": {"bonded": "it lies clear of the slab", "bonded_on_the_clean_face": "no bond to the slab", "bonds_to_the_slab_Å": "none, and the nearest contact is 4.65 Å", "own_bonds_Å": {"C1–H2": 1.1, "C1–H3": 1.1, "C1–H4": 1.1, "C1–H5": 1.1}, "bader_charge_e": -0.01, "bader_charges_e": {"C1": -0.0, "H2": -0.0, "H3": 0.0, "H4": -0.0, "H5": 0.0}, "work_function_eV": {"the_layer_alone": 4.54, "with_it": 4.53}, "wavenumbers_cm-1": "26 48 63 69 75 85 1288 1290 1294 1507 1509 2950 3053 3055 3058", "to_the_nearest_spectators_Å": ["H4–H(l) 2.49", "H2–H(l) 2.67", "H2–H(l) 2.85"], "structure_Å": "C1 0.00 0.00 4.28; H2 1.02 -0.29 3.98; H3 -0.33 -0.63 5.11; H4 -0.68 -0.14 3.43; H5 0.00 1.05 4.58; H(l) -1.96 0.44 1.37; H(l) 0.86 -1.61 1.66; H(l) 1.69 1.43 1.81"}, "notes_on_the_results": {"doubts": ["CH4*, with the layer, moves an atom of the slab by about 1.85 Å, so it doesn't simply lie on the face as that was cut."]}, "run_times": ["a search for a fragment's layers with the learned potential PET-MAD (172 atoms): 9,040 s on 16 vCPUs (AMD EPYC).", "anneals by molecular dynamics, and relaxations with a learned potential, and not DFT (140 atoms): 114 s on one shared H100.", "relaxations with a learned potential, and not DFT, 2 runs (140 to 145 atoms): 2 s each on one shared H100.", "rev-vdW-DF2 relaxation of a slab in our DFT code, 10 runs (140 to 145 atoms): 67 to 424 s each on 16 vCPUs (AMD EPYC, Intel Xeon).", "rev-vdW-DF2 single point on a slab in our DFT code, with a search for lower electronic states, 6 runs (140 to 145 atoms): 30 to 920 s each on 16 vCPUs (AMD EPYC, Intel Xeon).", "a search for a fragment's poses with the learned potential PET-MAD (89 atoms): 77 s on 16 vCPUs (AMD EPYC).", "a search for a fragment's poses among spectators with the learned potential PET-MAD (145 atoms): 1,056 s on 16 vCPUs (AMD EPYC).", "r²SCAN+rVV10 single point on a slab in our DFT code, with a search for lower electronic states, 3 runs (140 to 145 atoms): 157 to 265 s each on 16 vCPUs (AMD EPYC, Intel Xeon).", "optB88-vdW single point on a slab in our DFT code, with a search for lower electronic states, 3 runs (140 to 145 atoms): 65 to 197 s each on 16 vCPUs (AMD EPYC, Intel Xeon).", "RPBE single point on a slab in our DFT code, with a search for lower electronic states, 3 runs (140 to 145 atoms): 53 to 256 s each on 16 vCPUs (AMD EPYC, Intel Xeon).", "rev-vdW-DF2 force constants of an adsorbate by finite differences in our DFT code (145 atoms): 839 s on 16 vCPUs (Intel Xeon)."]}